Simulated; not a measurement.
{"formula": "Mg2NiGa8", "space_group": "P4/mmm", "property": "relaxed structure and formation energy", "method": {"name": "r²SCAN", "program": "dft", "known_error": "On alloys and other crystals with few anions or none in our tests, it missed measured formation enthalpies by 0.05 eV per atom and volumes by 1.5% on average. Its competing phases and elements may have used any of our builds. Put on one zero, their energies agreed within 0.13 meV per atom in nine of ten, but about one magnetic run in fifty ended in another state."}, "notes": ["A learned potential took the relaxation's first steps, and DFT finished it. No distortion of lower symmetry was looked for, except any that an order of spins or orbitals brings, so the crystal may be unstable against one.", "The hull is built from a list of measured and predicted phases of these elements, in the same method. Most of those were relaxed by a learned potential and then loosely by DFT, which in a few left the potential's cell as it was.", "In our tests the cohesive energies of 22 transition metals missed by 0.4 eV per atom on average, and a compound carries its elements' errors in proportion.", "The states at the Fermi level are averaged over about 0.1 eV.", "A label such as Ga1 counts that element's sites, in the structure's order.", "The formation energy is relative to hcp Mg, ferromagnetic fcc Ni and α-Ga.", "Our list of phases has no other structure of this formula, so none was compared."], "values": {"formation_energy_eV_per_atom": -0.112, "energy_above_hull_meV_per_atom": 77, "cohesive_energy_eV_per_atom": 2.91, "band_gap_eV": 0.0, "states_at_fermi_level_per_eV_per_atom": 0.32, "unenhanced_sommerfeld_coefficient_mJ_per_K2_per_mol_of_atoms": 0.74, "density_g_per_cm3": 5.99, "volume_Å3_per_atom": 16.77, "magnetic_order": "none", "dimensions_of_bonding": 3, "is_polar": false, "nearest_neighbours_Å": {"Ni–Ga": 2.46, "Ga–Ga": 2.66, "Mg–Ga": 2.88}, "neighbours": {"Mg": "12 Ga (4 at 2.88 and 8 at 2.92 Å)", "Ni": "8 Ga at 2.46 Å [cube]", "Ga1": "8 Ga (4 at 2.92 and 4 at 2.97 Å) and 4 Mg at 2.92 Å [cuboctahedron]", "Ga2": "8 Ga (4 at 2.83 and 4 at 2.97 Å) and 4 Mg at 2.92 Å [cuboctahedron]", "Ga3": "2 Ni at 2.46 Å, 7 Ga (1 at 2.66, 2 at 2.83 and 4 at 2.92 Å) and 2 Mg at 2.88 Å"}, "shortest_distances_of_other_pairs_Å": {"Mg–Ni": 3.34}, "lowest_mixture_of_other_formulas": [{"formula": "Mg2Ga5", "space_group": "I4/mmm", "share_of_atoms": 0.636, "formation_energy_eV_per_atom": -0.137, "structure_is_from": "the Materials Project"}, {"formula": "Ni3Ga7", "space_group": "R-3m", "share_of_atoms": 0.303, "formation_energy_eV_per_atom": -0.337, "structure_is_from": "our own calculations"}, {"formula": "Ga", "share_of_atoms": 0.061}], "energy_above_that_mixture_meV_per_atom": 77}, "structure": {"cell": {"a": 4.131, "c": 10.809}, "sites": [["Mg", "2g", 0, 0, 0.3089], ["Ni", "1a", 0, 0, 0], ["Ga", "2e", 0, 0.5, 0.5], ["Ga", "2h", 0.5, 0.5, 0.3028], ["Ga", "4i", 0, 0.5, 0.1232]], "relaxed_in": "r²SCAN", "before_relaxation": {"source": "a calculated one from the Alexandria database", "space_group": "P4/mmm", "cell": {"a": 4.258, "c": 10.676}, "sites": [["Mg", "2g", 0, 0, 0.3104], ["Ni", "1a", 0, 0, 0], ["Ga", "2e", 0, 0.5, 0.5], ["Ga", "2h", 0.5, 0.5, 0.3092], ["Ga", "4i", 0, 0.5, 0.1242]]}}, "notes_on_the_results": {"notes": ["The relaxed crystal is itself among the listed phases, one from Alexandria.", "No lower state came from starting with parallel or opposed spins."]}, "run_times": {"relaxation_and_ground_state": ["The learned potential PET-OMat, first guess at the structure, which DFT may not use (11 atoms): 12 s on 4 vCPUs (AMD EPYC).", "r²SCAN single point, 7 runs (11 atoms): from 9 s (196 k-points, light settings) to 18 s (196 k-points, spin-polarised, light settings) on 4 vCPUs (AMD EPYC), summing to 94 s.", "r²SCAN single point, 3 runs (22 atoms, spin-polarised, light settings): from 7 s (100 k-points) to 12 s (128 k-points) on 16 vCPUs (AMD EPYC), summing to 30 s.", "r²SCAN relaxation (11 atoms, 196 k-points, 6 steps): 9 s on 16 vCPUs (AMD EPYC).", "r²SCAN single point with band energies (11 atoms, 256 k-points, bands at 126 k-points): 9 s on 16 vCPUs (AMD EPYC).", "Together these used 20 vCPU-minutes."]}}